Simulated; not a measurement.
{"material": "amorphous Fe₇₈B₁₂W₁₀", "nominal_atomic_percent": {"B": 12.0, "Fe": 78.0, "W": 10.0}, "how_its_cells_were_made": "The learned potential PET-OMat-S 1.0 cooled 4 melts of about 100 atoms (starting temperature 3700 to 4200 K) at 100 to 110 K/ps, with its pressure corrected to DFT's, to 45% of their starting temperature, and then to 300 K in a few ps. VASP, in r²SCAN at one k-point, with collinear spin from a ferromagnetic start, then relaxed each glass's atoms and volume at 0 K. So fast a quench leaves more disorder than a real glass has, and the composition may really crystallise or unmix.", "cell": "Number 1 of 4. One cell's values scatter about the glass's.", "atoms_in_the_cell": {"B": 12, "Fe": 78, "W": 10}, "structure": {"method": "A learned potential's quench, relaxed in r²SCAN by VASP.", "cubic_cell_side_angstrom": 10.483, "positions_angstrom": {"B": [[1.26, 2.7, 4.97], [8.34, 0.78, 3.67], [9.68, 0.86, 6.73], [0.91, 2.02, 8.98], [2.47, 7.55, 0.27], [9.25, 7.71, 10.17], [5.23, 9.31, 4.53], [3.55, 4.06, 8.11], [2.92, 2.71, 1.62], [5.65, 8.22, 10.15], [4.81, 5.39, 8.29], [1.31, 9.45, 7.64]], "Fe": [[4.7, 7.61, 8.45], [6.13, 6.09, 2.46], [5.7, 2.5, 5.18], [7.46, 1.73, 1.72], [1.58, 3.57, 7.45], [1.89, 8.68, 2.09], [3.71, 9.2, 10.18], [4.51, 0.98, 9.49], [1.06, 2.15, 0.83], [5.13, 4.09, 6.72], [5.95, 3.6, 3.09], [10.3, 7.6, 4.52], [4.1, 7.78, 3.43], [3.87, 8.09, 5.82], [10.32, 0.13, 8.58], [6.99, 1.55, 9.68], [3.17, 3.11, 5.49], [7.94, 9.34, 4.68], [5.78, 10.23, 0.89], [2.86, 2.86, 9.84], [3.95, 10.1, 2.92], [8.08, 3.78, 9.39], [2.31, 3.99, 3.33], [1.35, 7.64, 6.42], [1.66, 4.34, 1.13], [2.19, 6.8, 4.26], [6.89, 5.01, 5.07], [8.18, 9.88, 2.15], [5.38, 3.41, 9.2], [6.05, 9.07, 6.55], [2.33, 7.84, 8.58], [10.2, 1.06, 4.69], [9.39, 4.76, 7.2], [7.92, 1.01, 5.77], [3.68, 9.9, 7.58], [7.46, 3.13, 6.99], [9.87, 2.96, 5.87], [6.2, 7.39, 4.64], [4.25, 4.44, 1.42], [4.5, 7.41, 1.09], [6.1, 9.74, 8.94], [9.83, 8.12, 1.62], [0.62, 6.45, 0.06], [7.23, 8.04, 0.84], [3.15, 5.82, 6.89], [4.04, 2.19, 3.34], [6.99, 5.3, 7.91], [10.24, 9.69, 3.39], [5.59, 6.54, 6.63], [7.4, 7.74, 8.79], [8.42, 6.11, 0.92], [2.66, 6.26, 1.99], [0.39, 4.0, 9.45], [4.0, 0.46, 5.34], [3.68, 2.05, 7.51], [10.0, 8.07, 8.2], [0.85, 8.81, 10.09], [9.06, 5.94, 9.12], [8.17, 4.7, 2.89], [8.05, 2.8, 4.24], [6.18, 0.66, 3.67], [9.73, 1.59, 2.35], [1.9, 9.51, 4.79], [0.88, 5.91, 8.03], [10.13, 9.44, 6.13], [9.36, 1.79, 10.36], [6.84, 3.92, 0.92], [0.33, 10.42, 1.1], [2.98, 0.64, 1.06], [5.04, 2.13, 1.1], [6.14, 8.77, 2.76], [10.42, 3.46, 3.5], [9.56, 2.36, 8.06], [1.78, 1.15, 3.34], [8.23, 7.29, 3.28], [9.22, 5.35, 4.9], [8.16, 9.88, 7.53], [2.12, 0.39, 9.24]], "W": [[3.15, 5.55, 9.78], [5.98, 5.91, 10.17], [5.9, 1.13, 7.28], [4.28, 5.37, 4.45], [9.62, 4.0, 1.04], [1.1, 5.01, 5.45], [8.58, 9.83, 10.13], [0.19, 5.93, 2.69], [1.46, 1.08, 6.63], [8.27, 7.2, 6.34]]}}, "density": {"method": "The volume that VASP's r²SCAN gave after the learned potential's quench.", "known_error": "Against 31 measured amorphous metals it was 3% high on average, and its root-mean-square error in a change was 9%.", "g_per_cm3": 9.12}}